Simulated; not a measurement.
{"formula": "Co2Pd", "space_group": "I4/mmm", "property": "Bader charges", "method": {"name": "r²SCAN, with Bader's analysis of the density", "program": "our DFT code", "known_error": "In our tests on over 100 crystals, our DFT code's and VASP's mean charges of an element differed by 0.01 e in the median, and by about 0.3 e at most, in perchlorates, where our DFT code's match a calculation with all the electrons."}, "notes": ["A Bader charge is not an oxidation state: in a salt it's usually smaller, and in an alloy it also counts how the atoms share the space.", "Our own script averages the atoms' charges, and gives any maximum of the density on a bond between two like atoms of a non-metal or metalloid to those atoms.", "Electrons between the atoms, as in an electride, count as an atom's unless the density has a maximum there.", "The remaining notes are on the crystal's structure and ground state.", "r²SCAN puts the magnetic metals Cr, Fe and Co too low in energy beside many of their compounds, so one that has been made can seem unstable, most of all where that element is among its competing phases.", "r²SCAN can give a metal moments that are too large, or that the real one lacks, and can choose the wrong order."], "caution": "The crystal's structure or ground state is in some doubt; see the notes after the results.", "structure": {"cell": {"a": 2.617, "c": 10.802}, "sites": [["Co", "4e", 0, 0, 0.324], ["Pd", "2a", 0, 0, 0]], "relaxed_in": "r²SCAN", "starting_structure": "a calculated one from the Alexandria database"}, "values": {"mean_charges_e": {"Co": 0.18, "Pd": -0.36}, "mean_basin_volumes_Å3": {"Co": 11.0, "Pd": 15.0}}, "ground_state": {"method": "r²SCAN", "program": "our DFT code", "energy_above_hull_meV_per_atom": 64, "magnetic_order": "ferromagnetic"}, "notes_on_the_results": {"notes": ["The remaining notes are on the crystal's structure and ground state.", "Learned potentials relaxed some other structures of this formula and put them higher, and DFT didn't calculate them, so one may still be lower."]}, "run_times": {"this_property": ["Our DFT code, r²SCAN single point with Bader charges (3 atoms, 6,561 k-points, spin-polarised): 60 s on 4 vCPUs (AMD EPYC)."]}}